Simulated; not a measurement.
{"material": "amorphous SiO₂/largely crystalline HfO₂ with an oxide layer of 75% Ti and 25% Ce", "family": "dipole layers between amorphous silica and largely crystalline hafnia", "design": {"dopant": "Ti", "codopant": "Ce", "share": 25}, "added_cations_1e14_per_cm2": {"Ce": 1.81, "Ti": 5.44}, "method": "Learned potentials made this structure. NEP89 quenched the two films, and PET-MAD relaxed them, and then, with every mass set to 25 u, melted the middle of the stack at 5000 K, held it at 3200 K for 4.5 ps, cooled it to 1400 K in 9 ps and then to 100 K, and relaxed it. r²SCAN at 500 eV (PAW, Γ point, dipole correction) then relaxed it for up to 12 steps, towards 0.12 eV/Å. Atoms tagged 0 stayed where the potentials put them, and those tagged 2 moved as one body. The undoped stacks' and crystalline oxides' values were calculated beforehand in the DFT code, with the same PAW files. A threshold shift is the vacuum step of a blank, which is the same stack with a layer of HfO₂, less this stack's.", "check_against_measurements": "This method missed its check: for six elements, differences between mean shifts were 0.32 V off, where 0.25 was allowed and predicting no change gives 0.44. That supports a large change's direction, and not its size. The other quantities are unchecked. No measured shift was compared for Ce. Measured with Ti alone, in other stacks: about +0.25 V for 1 nm of its oxide (Maeng et al., Applied Physics Letters 96, 082905, 2010).", "limits": "There is no silicon channel, gate metal or fixed charge, and the layer was put at the interface by hand. The potentials have no explicit long-range electrostatics. PET-MAD's energies favour large dipoles more than r²SCAN's do, so it probably exaggerates differences between layers. The slab's free faces can set its gap. The melt's height is fixed by an assumed volume for each oxide, which the added thickness mostly repeats.", "note": "This is one small glass. Its step scatters from glass to glass by 0.6 to 1.2 V, depending on the layer, so only the mean of many is a prediction. A state's shares are as the DFT code divides it among the atoms, and another division would give other shares.", "zero_of_the_shifts": "The blank only adds HfO₂ to HfO₂, which should shift nothing, yet its vacuum step lies 0.26 ± 0.05 V from that of the stack with no layer, for an unknown cause. So the zero of these shifts is unsure by about that much, and those from the blank were mostly more negative than the measured ones.", "threshold_shift_of_all_cells_V": {"mean": -0.278, "standard_error": 0.061, "cells": 122, "mean_from_the_stack_with_no_layer": -0.015}, "r2SCAN": {"vacuum_step_hafnia_less_silica_eV": -1.764, "slab_gap_eV": 1.571, "highest_filled_state_shares": {"O": 0.93, "Si": 0.01, "Hf": 0.02, "Ti": 0.02, "Ce": 0.01}, "lowest_empty_state_shares": {"O": 0.04, "Si": 0.0, "Hf": 0.0, "Ti": 0.0, "Ce": 0.95}, "threshold_shift_V": 0.146, "largest_force_left_eV_per_angstrom": 0.084, "dopants": {"Ce": {"effective_coordination_number": 4.12, "oxygen_bond_angstrom": 2.196, "share_of_its_oxygens_on_Si": 0.78, "share_of_its_oxygens_on_Hf": 0.22}, "Ti": {"effective_coordination_number": 4.25, "oxygen_bond_angstrom": 1.859, "share_of_its_oxygens_on_Si": 0.33, "share_of_its_oxygens_on_Hf": 0.58}}, "Si_O_Si_bridges": 38, "oxygens_on_one_Si": 20, "O_O_bonds": 0}, "structure_from_the_learned_potentials": {"cell_angstrom": [10.5, 10.5, 29.0], "elements": "O O O O O O Si Si O Si Si O Si Si O O O Si O O O O O Si O Si O O O O O O Si O O Si Si Si O Si O O O O Si O O O Si O O Si Si Si O Si O O O Si O Si O O O Si O O O Si O O O Hf O Hf O O Hf O O O O O Hf Hf O O O O O O Hf O Hf O O O O Hf O O O O O O Hf Hf Hf Hf O O Hf O O O Hf Hf O O O Hf O O O Hf Hf Hf O Hf O O O Hf Hf O O Hf O O O O O Hf O O O O O Ti Ce O Ti O Ti O O O O O Ti O Ce Ti O O O Ti", "tags": "010010110101110000001111100001100101110110010101000011100010001111111111211221122212122212112112111122211112121122222122212122222121121112112111111111111111111111111111", "positions_angstrom": [[6.141, 8.973, 7.331], [6.948, 2.54, 15.473], [9.391, 1.949, 9.091], [10.166, 5.298, 6.285], [0.896, 7.782, 9.912], [6.963, 2.756, 8.443], [8.313, 3.19, 9.217], [2.745, 7.201, 14.472], [1.742, 6.793, 5.513], [4.667, 8.681, 10.398], [8.683, 5.002, 6.891], [9.018, 0.276, 11.197], [6.922, 3.915, 19.188], [2.979, 9.91, 12.854], [5.403, 3.307, 6.485], [3.148, 7.397, 7.689], [1.824, 9.548, 8.014], [3.17, 6.574, 6.285], [3.683, 3.306, 8.463], [4.172, 9.455, 9.08], [6.301, 8.668, 10.555], [0.063, 0.698, 17.155], [8.827, 7.398, 10.554], [3.404, 3.467, 10.163], [4.269, 7.112, 10.196], [0.199, 6.823, 6.035], [8.494, 9.266, 6.607], [4.538, 7.1, 5.556], [6.724, 8.22, 5.035], [3.726, 2.261, 11.223], [1.2, 3.984, 13.183], [7.877, 6.436, 6.669], [0.592, 8.653, 8.601], [1.893, 3.995, 10.522], [10.077, 9.801, 9.084], [9.04, 0.405, 9.59], [10.381, 7.416, 11.125], [8.397, 3.528, 12.085], [7.638, 0.006, 8.845], [7.3, 7.476, 11.087], [3.673, 3.299, 13.831], [3.407, 5.007, 6.536], [8.854, 4.558, 8.464], [9.872, 3.805, 11.45], [5.357, 8.448, 5.974], [2.931, 2.663, 17.127], [4.016, 9.436, 6.316], [2.86, 8.729, 13.941], [8.147, 7.855, 5.825], [7.968, 3.675, 6.205], [6.979, 1.038, 6.498], [7.304, 10.127, 7.318], [4.233, 2.129, 12.818], [5.171, 5.818, 9.895], [8.036, 0.717, 17.737], [4.506, 4.257, 7.452], [0.11, 7.644, 7.437], [5.345, 5.358, 8.365], [7.167, 7.439, 12.679], [3.329, 9.028, 7.764], [9.567, 7.525, 5.057], [6.842, 2.643, 6.833], [7.637, 3.318, 10.677], [8.574, 2.185, 13.003], [3.837, 9.295, 11.616], [9.129, 1.297, 16.606], [4.473, 4.6, 10.709], [10.375, 8.485, 12.312], [6.601, 6.066, 10.597], [0.819, 4.461, 11.687], [0.514, 6.038, 11.662], [10.255, 8.566, 16.744], [10.439, 3.621, 23.963], [3.533, 4.008, 18.544], [5.968, 5.078, 15.555], [10.437, 10.311, 22.437], [5.187, 9.193, 22.15], [1.875, 8.118, 18.297], [5.14, 6.665, 19.795], [5.187, 6.471, 21.951], [5.188, 3.941, 22.141], [6.935, 3.622, 23.96], [1.468, 1.748, 15.007], [8.687, 9.196, 22.145], [5.036, 1.288, 19.885], [6.937, 5.06, 22.431], [10.44, 6.427, 23.903], [10.435, 1.178, 23.914], [6.881, 0.166, 20.279], [1.686, 9.191, 22.146], [3.438, 7.057, 15.948], [3.52, 5.227, 20.321], [1.686, 7.719, 23.534], [8.877, 0.772, 15.11], [0.027, 4.327, 17.82], [8.688, 3.946, 22.148], [10.475, 0.284, 20.283], [10.384, 5.402, 20.278], [1.888, 0.345, 18.63], [3.469, 9.346, 18.556], [5.195, 1.22, 21.953], [8.687, 6.474, 21.948], [3.434, 8.867, 23.965], [3.507, 7.79, 20.104], [9.219, 2.929, 16.855], [5.844, 2.257, 12.931], [5.302, 6.85, 16.434], [1.687, 2.472, 23.539], [9.014, 6.924, 19.762], [5.186, 7.72, 23.537], [0.969, 4.36, 16.06], [7.98, 2.824, 19.706], [10.439, 5.058, 22.431], [3.438, 6.425, 23.906], [1.692, 6.468, 21.948], [10.435, 8.868, 23.961], [3.437, 10.305, 22.436], [6.882, 9.262, 18.197], [6.936, 6.428, 23.906], [6.938, 8.869, 23.963], [8.688, 1.226, 21.953], [0.257, 9.37, 18.398], [1.689, 3.939, 22.144], [3.23, 2.457, 19.895], [3.438, 3.619, 23.962], [3.438, 5.057, 22.432], [8.686, 7.724, 23.533], [5.189, 2.474, 23.535], [3.44, 1.177, 23.906], [8.635, 0.984, 19.762], [1.683, 1.219, 21.956], [6.996, 7.602, 19.548], [6.912, 10.161, 13.831], [6.937, 10.312, 22.438], [10.016, 6.978, 15.665], [0.473, 2.747, 19.211], [6.768, 5.121, 20.277], [8.688, 2.473, 23.54], [5.243, 0.09, 18.316], [3.597, 10.434, 20.348], [6.942, 1.179, 23.914], [0.159, 7.966, 20.067], [4.813, 5.547, 18.086], [1.766, 6.647, 19.813], [7.418, 4.62, 17.839], [1.844, 5.132, 18.411], [3.532, 6.146, 13.479], [6.918, 8.347, 16.42], [5.047, 8.084, 18.126], [2.033, 1.082, 16.694], [9.98, 10.377, 13.051], [3.843, 0.67, 13.389], [7.161, 8.458, 14.332], [1.512, 0.042, 12.538], [7.586, 4.184, 16.052], [8.785, 5.343, 15.466], [8.783, 9.174, 18.996], [3.06, 10.178, 16.611], [5.506, 3.107, 18.993], [8.936, 8.205, 14.506], [7.185, 1.511, 14.027], [1.179, 6.845, 14.659], [5.548, 5.406, 13.322], [1.545, 1.582, 19.987], [9.69, 6.185, 17.906], [5.625, 7.366, 14.502], [7.536, 4.585, 12.965], [1.923, 3.455, 14.731]]}, "structure_after_r2SCAN": {"cell_angstrom": [10.5, 10.5, 29.0], "elements": "O O O O O O Si Si O Si Si O Si Si O O O Si O O O O O Si O Si O O O O O O Si O O Si Si Si O Si O O O O Si O O O Si O O Si Si Si O Si O O O Si O Si O O O Si O O O Si O O O Hf O Hf O O Hf O O O O O Hf Hf O O O O O O Hf O Hf O O O O Hf O O O O O O Hf Hf Hf Hf O O Hf O O O Hf Hf O O O Hf O O O Hf Hf Hf O Hf O O O Hf Hf O O Hf O O O O O Hf O O O O O Ti Ce O Ti O Ti O O O O O Ti O Ce Ti O O O Ti", "tags": "010010110101110000001111100001100101110110010101000011100010001111111111211221122212122212112112111122211112121122222122212122222121121112112111111111111111111111111111", "positions_angstrom": [[6.141, 8.973, 7.331], [7.271, 2.527, 15.438], [9.391, 1.949, 9.091], [10.166, 5.298, 6.285], [1.016, 7.765, 9.861], [6.963, 2.756, 8.443], [8.324, 3.188, 9.201], [3.087, 7.255, 14.451], [1.742, 6.793, 5.513], [4.823, 8.681, 10.333], [8.683, 5.002, 6.891], [9.062, 0.29, 11.193], [7.431, 3.939, 19.065], [3.277, 9.946, 12.831], [5.403, 3.307, 6.485], [3.148, 7.397, 7.689], [1.824, 9.548, 8.014], [3.17, 6.574, 6.285], [3.683, 3.306, 8.463], [4.172, 9.455, 9.08], [6.466, 8.609, 10.387], [0.508, 0.749, 17.075], [8.985, 7.303, 10.452], [3.52, 3.442, 10.155], [4.368, 7.122, 10.196], [0.199, 6.823, 6.035], [8.494, 9.266, 6.607], [4.538, 7.1, 5.556], [6.724, 8.22, 5.035], [3.93, 2.239, 11.189], [1.388, 3.962, 13.134], [7.877, 6.436, 6.669], [0.592, 8.653, 8.601], [2.02, 3.963, 10.512], [10.077, 9.801, 9.084], [9.04, 0.407, 9.588], [10.52, 7.38, 11.072], [8.585, 3.542, 12.038], [7.638, 0.006, 8.845], [7.46, 7.446, 10.976], [3.983, 3.386, 13.716], [3.407, 5.007, 6.536], [8.854, 4.558, 8.464], [10.034, 3.808, 11.364], [5.357, 8.448, 5.974], [3.403, 2.699, 17.012], [4.016, 9.436, 6.316], [3.171, 8.794, 13.95], [8.147, 7.855, 5.825], [7.968, 3.675, 6.205], [6.979, 1.038, 6.498], [7.304, 10.127, 7.318], [4.51, 2.158, 12.754], [5.24, 5.812, 9.896], [8.482, 0.729, 17.614], [4.506, 4.257, 7.452], [0.11, 7.644, 7.437], [5.345, 5.358, 8.365], [7.418, 7.487, 12.569], [3.329, 9.028, 7.764], [9.567, 7.525, 5.057], [6.842, 2.643, 6.833], [7.725, 3.337, 10.689], [8.826, 2.221, 12.965], [4.181, 9.334, 11.635], [9.572, 1.328, 16.493], [4.566, 4.593, 10.709], [10.509, 8.515, 12.192], [6.681, 6.032, 10.605], [0.97, 4.458, 11.659], [0.672, 6.037, 11.665], [10.668, 8.642, 16.612], [10.958, 3.657, 23.837], [4.006, 4.038, 18.436], [6.343, 5.092, 15.462], [10.957, 10.347, 22.312], [5.707, 9.229, 22.024], [2.357, 8.152, 18.178], [5.632, 6.699, 19.686], [5.706, 6.507, 21.825], [5.708, 3.978, 22.015], [7.455, 3.658, 23.834], [1.861, 1.775, 14.927], [9.207, 9.232, 22.019], [5.55, 1.309, 19.756], [7.457, 5.096, 22.305], [10.959, 6.463, 23.777], [10.955, 1.214, 23.788], [7.381, 0.21, 20.158], [2.206, 9.228, 22.02], [3.827, 7.06, 15.899], [4.024, 5.254, 20.204], [2.206, 7.755, 23.409], [9.285, 0.801, 15.004], [0.463, 4.355, 17.752], [9.208, 3.982, 22.023], [10.983, 0.313, 20.164], [10.873, 5.427, 20.139], [2.376, 0.368, 18.515], [3.957, 9.381, 18.438], [5.714, 1.256, 21.828], [9.207, 6.51, 21.822], [3.954, 8.903, 23.839], [3.995, 7.822, 19.987], [9.646, 2.959, 16.724], [6.124, 2.255, 12.867], [5.709, 6.863, 16.354], [2.207, 2.508, 23.413], [9.496, 6.97, 19.66], [5.706, 7.756, 23.412], [1.387, 4.392, 16.004], [8.524, 2.86, 19.54], [10.959, 5.094, 22.306], [3.957, 6.461, 23.781], [2.211, 6.505, 21.823], [10.955, 8.905, 23.836], [3.957, 10.342, 22.311], [7.369, 9.286, 18.071], [7.456, 6.464, 23.78], [7.457, 8.906, 23.837], [9.208, 1.262, 21.828], [0.74, 9.395, 18.264], [2.209, 3.975, 22.019], [3.73, 2.471, 19.759], [3.958, 3.655, 23.836], [3.958, 5.093, 22.306], [9.206, 7.76, 23.407], [5.708, 2.51, 23.41], [3.959, 1.213, 23.78], [9.142, 0.997, 19.634], [2.203, 1.255, 21.83], [7.484, 7.645, 19.451], [7.23, 10.17, 13.806], [7.457, 10.348, 22.312], [10.362, 7.015, 15.605], [0.968, 2.768, 19.094], [7.294, 5.144, 20.154], [9.207, 2.509, 23.414], [5.738, 0.121, 18.184], [4.112, 10.464, 20.222], [7.461, 1.215, 23.788], [0.652, 7.996, 19.942], [5.286, 5.569, 17.988], [2.256, 6.686, 19.684], [7.88, 4.661, 17.706], [2.31, 5.14, 18.315], [3.832, 6.217, 13.412], [7.366, 8.315, 16.317], [5.532, 8.112, 18.032], [2.495, 1.129, 16.588], [10.252, 10.423, 12.951], [4.098, 0.729, 13.382], [7.507, 8.452, 14.246], [1.803, 0.005, 12.438], [7.977, 4.199, 15.924], [9.175, 5.359, 15.347], [9.268, 9.221, 18.901], [3.529, 10.226, 16.502], [6.008, 3.143, 18.909], [9.271, 8.204, 14.409], [7.457, 1.517, 13.982], [1.527, 6.882, 14.621], [5.832, 5.462, 13.248], [2.046, 1.605, 19.867], [10.136, 6.234, 17.786], [5.954, 7.374, 14.43], [7.828, 4.634, 12.962], [2.248, 3.49, 14.634]]}, "run_times": ["melt and quench of 2 cells with the learned potential PET-MAD, 64 runs (168 atoms): 2,931 to 5,860 s each on 4 vCPUs (AMD EPYC).", "r²SCAN relaxation, 128 runs (168 atoms): 215 to 11,271 s each on 16 vCPUs (AMD EPYC, Intel Xeon).", "HSE06 single point, 4 runs (168 atoms): 455 to 694 s each on 16 vCPUs (AMD EPYC)."]}